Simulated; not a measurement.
{"formula": "Na3CoO3", "space_group": "P-1", "property": "infrared spectrum", "method": {"name": "r²SCAN+U (U = 2.3 eV on Co), from the harmonic vibrations at Γ and the Born charges, with those charges from Berry phases, and with the electronic permittivity in HSE06", "program": "dft", "known_error": "In our tests of r²SCAN on 200 measured infrared and Raman lines of 41 crystals, half of the frequencies were within 1.6% and nine in ten within 7%, soft ones worst, but no intensity was compared with a measurement; none of those tests was on a magnet."}, "notes": ["In our tests HSE06's electronic permittivity was 5% below the measured one in MnO, and 7 to 25% below PBEsol+U's in four oxides.", "By symmetry, the optical modes are 21Ag, seen in Raman spectra alone; and 18Au, seen in infrared spectra alone.", "Only a few kinds of bond are examined in naming a mode's motion, so it may also stretch others.", "The lines are at their harmonic, transverse frequencies. Stability away from Γ wasn't calculated. Intensities are areas, averaged over directions and for a mole of the formula as it's written. A relative one has the largest as 100, and is null where symmetry forbids the line. Only the main shares of the kinetic energy are given.", "The remaining notes are on the crystal's structure and ground state.", "In our tests on oxides, the gap in r²SCAN with a U missed measured ones by 0.5 eV on average, and was about as often too wide as too narrow.", "r²SCAN+U can choose the wrong magnetic order, or give one to a crystal that really has none."], "caution": "The crystal's structure or ground state is in some doubt; see the notes after the results.", "values": {"infrared_active_lines": 18, "strongest_line_cm-1": 617, "its_intensity_km_per_mol": 766, "total_intensity_km_per_mol": 2566, "highest_polar_longitudinal_frequency_cm-1": 736, "lines": [{"frequency_cm-1": 114, "symmetry": "Ag", "relative_intensity": null, "raman_active": true, "kinetic_energy": "Na 75%, O 16%"}, {"frequency_cm-1": 118, "symmetry": "Au", "relative_intensity": 5, "raman_active": false, "kinetic_energy": "Na 87%"}, {"frequency_cm-1": 132, "symmetry": "Ag", "relative_intensity": null, "raman_active": true, "kinetic_energy": "Co 44%, O 30%, Na 26%", "motion": "turns Co₂O₆ groups"}, {"frequency_cm-1": 146, "symmetry": "Ag", "relative_intensity": null, "raman_active": true, "kinetic_energy": "Na 51%, Co 31%, O 17%"}, {"frequency_cm-1": 146, "symmetry": "Au", "relative_intensity": 11, "raman_active": false, "kinetic_energy": "Na 73%, Co 16%"}, {"frequency_cm-1": 156, "symmetry": "Au", "relative_intensity": 0, "raman_active": false, "kinetic_energy": "Na 85%"}, {"frequency_cm-1": 156, "symmetry": "Ag", "relative_intensity": null, "raman_active": true, "kinetic_energy": "Na 87%"}, {"frequency_cm-1": 168, "symmetry": "Ag", "relative_intensity": null, "raman_active": true, "kinetic_energy": "Na 54%, Co 28%, O 18%"}, {"frequency_cm-1": 182, "symmetry": "Ag", "relative_intensity": null, "raman_active": true, "kinetic_energy": "Na 80%"}, {"frequency_cm-1": 184, "symmetry": "Au", "relative_intensity": 3, "raman_active": false, "kinetic_energy": "Na 81%"}, {"frequency_cm-1": 189, "symmetry": "Au", "relative_intensity": 1, "raman_active": false, "kinetic_energy": "Na 67%, O 26%"}, {"frequency_cm-1": 199, "symmetry": "Ag", "relative_intensity": null, "raman_active": true, "kinetic_energy": "Na 72%, O 17%"}, {"frequency_cm-1": 205, "symmetry": "Au", "relative_intensity": 2, "raman_active": false, "kinetic_energy": "Na 63%, Co 27%"}, {"frequency_cm-1": 209, "symmetry": "Ag", "relative_intensity": null, "raman_active": true, "kinetic_energy": "Na 71%, O 26%"}, {"frequency_cm-1": 221, "symmetry": "Ag", "relative_intensity": null, "raman_active": true, "kinetic_energy": "Na 74%, O 23%"}, {"frequency_cm-1": 228, "symmetry": "Au", "relative_intensity": 10, "raman_active": false, "kinetic_energy": "Na 46%, O 40%"}, {"frequency_cm-1": 235, "symmetry": "Ag", "relative_intensity": null, "raman_active": true, "kinetic_energy": "Na 47%, O 32%, Co 22%"}, {"frequency_cm-1": 237, "symmetry": "Au", "relative_intensity": 14, "raman_active": false, "kinetic_energy": "O 51%, Na 38%"}, {"frequency_cm-1": 251, "symmetry": "Ag", "relative_intensity": null, "raman_active": true, "kinetic_energy": "Na 72%, O 22%"}, {"frequency_cm-1": 257, "symmetry": "Au", "relative_intensity": 12, "raman_active": false, "kinetic_energy": "O 52%, Na 44%"}, {"frequency_cm-1": 269, "symmetry": "Ag", "relative_intensity": null, "raman_active": true, "kinetic_energy": "Na 52%, O 30%, Co 19%"}, {"frequency_cm-1": 275, "symmetry": "Ag", "relative_intensity": null, "raman_active": true, "kinetic_energy": "Na 44%, O 43%"}, {"frequency_cm-1": 282, "symmetry": "Au", "relative_intensity": 2, "raman_active": false, "kinetic_energy": "Na 63%, O 25%"}, {"frequency_cm-1": 285, "symmetry": "Au", "relative_intensity": 10, "raman_active": false, "kinetic_energy": "Na 57%, O 40%"}, {"frequency_cm-1": 299, "symmetry": "Ag", "relative_intensity": null, "raman_active": true, "kinetic_energy": "O 71%, Co 17%", "motion": "bends Co₂O₆ groups"}, {"frequency_cm-1": 312, "symmetry": "Au", "relative_intensity": 23, "raman_active": false, "kinetic_energy": "O 69%, Na 29%", "motion": "bends Co₂O₆ groups"}, {"frequency_cm-1": 314, "symmetry": "Ag", "relative_intensity": null, "raman_active": true, "kinetic_energy": "Na 46%, O 36%, Co 17%"}, {"frequency_cm-1": 321, "symmetry": "Au", "relative_intensity": 20, "raman_active": false, "kinetic_energy": "O 59%, Na 38%", "motion": "bends Co₂O₆ groups"}, {"frequency_cm-1": 344, "symmetry": "Ag", "relative_intensity": null, "raman_active": true, "kinetic_energy": "O 65%, Na 27%", "motion": "bends Co₂O₆ groups"}, {"frequency_cm-1": 352, "symmetry": "Ag", "relative_intensity": null, "raman_active": true, "kinetic_energy": "O 81%", "motion": "bends Co₂O₆ groups"}, {"frequency_cm-1": 366, "symmetry": "Au", "relative_intensity": 8, "raman_active": false, "kinetic_energy": "O 79%", "motion": "bends Co₂O₆ groups"}, {"frequency_cm-1": 454, "symmetry": "Ag", "relative_intensity": null, "raman_active": true, "kinetic_energy": "O 93%", "motion": "stretches Co–O antisymmetrically"}, {"frequency_cm-1": 471, "symmetry": "Au", "relative_intensity": 29, "raman_active": false, "kinetic_energy": "O 78%, Co 19%", "motion": "stretches Co–O"}, {"frequency_cm-1": 479, "symmetry": "Au", "relative_intensity": 48, "raman_active": false, "kinetic_energy": "O 80%, Co 18%", "motion": "stretches Co–O"}, {"frequency_cm-1": 526, "symmetry": "Ag", "relative_intensity": null, "raman_active": true, "kinetic_energy": "O 90%", "motion": "stretches Co–O symmetrically"}, {"frequency_cm-1": 617, "symmetry": "Au", "relative_intensity": 100, "raman_active": false, "kinetic_energy": "O 75%, Co 25%", "motion": "stretches Co–O antisymmetrically"}, {"frequency_cm-1": 643, "symmetry": "Ag", "relative_intensity": null, "raman_active": true, "kinetic_energy": "O 73%, Co 26%", "motion": "stretches Co–O antisymmetrically"}, {"frequency_cm-1": 645, "symmetry": "Au", "relative_intensity": 35, "raman_active": false, "kinetic_energy": "O 95%", "motion": "stretches Co–O"}, {"frequency_cm-1": 672, "symmetry": "Ag", "relative_intensity": null, "raman_active": true, "kinetic_energy": "O 94%", "motion": "stretches Co–O symmetrically"}]}, "structure": {"cell": {"a": 5.69, "b": 5.878, "c": 6.325, "alpha": 64.38, "beta": 89.37, "gamma": 85.55}, "sites": [["Na", "2i", 0.0632, 0.245, 0.2561], ["Na", "2i", 0.357, 0.7293, 0.0201], ["Na", "2i", 0.4385, 0.7315, 0.5549], ["Co", "2i", 0.1404, 0.3086, 0.6905], ["O", "2i", 0.1945, 0.5758, 0.374], ["O", "2i", 0.2421, 0.0292, 0.6554], ["O", "2i", 0.2534, 0.4069, 0.8999]], "relaxed_in": "r²SCAN+U (U = 2.3 eV on Co)", "starting_structure": "a measured one from the Crystallography Open Database"}, "ground_state": {"method": "r²SCAN+U", "program": "dft", "energy_above_hull_meV_per_atom": 0, "magnetic_order": "antiferromagnetic"}, "notes_on_the_results": {"notes": ["The Born charges, as means over directions and each element's atoms, are 1.05 for Na, 1.98 for Co and −1.71 for O. A line's dipole needn't follow from the mean Born charges, since their principal values run from 0.74 to 1.32 for Na, from 0.98 to 2.82 for Co and from −3.00 to −1.01 for O.", "The remaining notes are on the crystal's structure and ground state.", "Learned potentials relaxed some other structures of this formula and put them higher, and DFT didn't calculate them, so one may still be lower."]}, "run_times": {"this_property": ["r²SCAN+U finite-difference Γ-point phonons with their ground state (28 atoms, 40 k-points, spin-polarised): 22 min on 16 vCPUs (Intel Xeon).", "r²SCAN+U single point with Berry-phase polarisation, 43 runs (28 atoms, 75 k-points, spin-polarised): 14 s to 2.4 min each on 16 vCPUs, summing to 41 min.", "HSE06 single point (28 atoms, 12 k-points, spin-polarised): 5.3 min on 16 vCPUs (Intel Xeon).", "HSE06 DFPT permittivity and Born charges with their ground state (28 atoms, 12 k-points, further k-points of its own for the field's response, spin-polarised): 12 min on 32 vCPUs (Intel Xeon).", "Together these used 25 vCPU-hours."]}}